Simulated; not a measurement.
{"formula": "GaZr4N3", "space_group": "P6_3/mmc", "property": "Raman spectrum", "method": {"name": "harmonic modes at Γ, from force constants by perturbation theory in r²SCAN", "program": "The DFT code, with our own scripts for the modes and their symmetries", "known_error": "In our tests on 8 metals, half of 23 measured Raman lines were met within 2.1%, but three were 13 to 15% off."}, "notes": ["Only a few kinds of bond are examined in naming a mode's motion, so it may also stretch others.", "The lines' areas aren't calculated.", "The k-points can move a metal's low modes far: in our tests a denser mesh raised one by half in one metal, and made a large imaginary one real in another."], "caution": "Some of these results are doubtful; see the notes after them.", "values": {"lines_allowed_by_symmetry": 10, "strongest_line_cm-1": null, "strongest_line_percent_of_area": null, "strongest_line_efficiency_1e-9_per_cm_per_sr": null, "total_efficiency_1e-9_per_cm_per_sr": null, "lines": [{"frequency_cm-1": 64, "symmetry": "E2g", "kinetic_energy_and_motion": "Zr 53%, Ga 43%"}, {"frequency_cm-1": 99, "symmetry": "E1g", "kinetic_energy_and_motion": "Zr 94%"}, {"frequency_cm-1": 114, "symmetry": "E2g", "kinetic_energy_and_motion": "Ga 56%, Zr 42%"}, {"frequency_cm-1": 158, "symmetry": "A1g", "kinetic_energy_and_motion": "Zr 95%"}, {"frequency_cm-1": 160, "symmetry": "E2g", "kinetic_energy_and_motion": "Zr 99%"}, {"frequency_cm-1": 160, "symmetry": "E1g", "kinetic_energy_and_motion": "Zr 100%"}, {"frequency_cm-1": 275, "symmetry": "A1g", "kinetic_energy_and_motion": "Zr 100%"}, {"frequency_cm-1": 468, "symmetry": "A1g", "kinetic_energy_and_motion": "N 95%; stretches Zr–N"}, {"frequency_cm-1": 530, "symmetry": "E1g", "kinetic_energy_and_motion": "N 94%; stretches Zr–N"}, {"frequency_cm-1": 530, "symmetry": "E2g", "kinetic_energy_and_motion": "N 94%; stretches Zr–N"}], "optical_modes_by_where_symmetry_allows_them": {"Raman": "3A1g + 3E1g + 4E2g", "infrared": "4A2u + 4E1u", "neither Raman nor infrared": "4B1g + 4B2u + 4E2u"}}, "structure": {"cell": {"a": 3.249, "c": 24.63}, "sites": [["Ga", "2c", "1/3", "2/3", 0.25], ["Zr", "4e", 0, 0, 0.159], ["Zr", "4f", "1/3", "2/3", 0.0553], ["N", "2a", 0, 0, 0], ["N", "4f", "1/3", "2/3", 0.6069]], "relaxed_in": "r²SCAN", "starting_structure": "a calculated one from the Open Quantum Materials Database"}, "ground_state": {"method": "r²SCAN", "program": "dft", "energy_above_hull_meV_per_atom": 33, "magnetic_order": "none"}, "notes_on_the_results": {"notes": ["In r²SCAN the crystal has no gap, so any laser would be in resonance.", "A separate calculation of its harmonic spectrum, by frozen waves, found no imaginary mode at its own wavevectors."]}, "run_times": {"this_property": ["r²SCAN DFPT Γ-point phonons with their ground state (16 atoms, 450 k-points): 14 min on 16 vCPUs (Intel Xeon)."]}}